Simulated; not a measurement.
{"formula": "K3Ta2AsS11", "space_group": "Cc", "property": "the gap and the moments in a hybrid functional", "method": {"name": "a hybrid functional, starting from the crystal as relaxed in r²SCAN", "program": "dft", "settings": {"hybrid": "B3LYP"}, "run_in": "B3LYP", "as_run": ["The DFT code calculated the crystal as relaxed in r²SCAN, with no atom moved, in B3LYP, which has 20% exact exchange at every range, with parameters fitted to molecules."], "in_general": "Bands and any moments are made self-consistent in the hybrid from the ground state's magnetic order, with atoms held and without spin–orbit coupling. The less a crystal screens, the more exact exchange it needs. In our tests against 125 nonmagnetic solids' measured gaps, HSE06 was mostly nearer where PBE0 gave under 5 eV, which averaged 0.5 too wide. PBE0 was nearer above. Beyond 6.5 eV both fell short. The DFT code gives the levels and the moments, and our own scripts find the band edges among them."}, "notes": ["The DFT code calculated the crystal as relaxed in r²SCAN, with no atom moved, in B3LYP, which has 20% exact exchange at every range, with parameters fitted to molecules."], "structure": {"cell": {"a": 14.444, "b": 12.679, "c": 9.607, "beta": 99.81}, "sites": [["K", "4a", 0, 0.0661, 0], ["K", "4a", 0.1236, 0.413, 0.7592], ["K", "4a", 0.2455, 0.0709, 0.6598], ["Ta", "4a", 0.1998, 0.23, 0.2801], ["Ta", "4a", 0.3892, 0.2914, 0.098], ["As", "4a", 0.4626, 0.1496, 0.8344], ["S", "4a", 0.0368, 0.1667, 0.6865], ["S", "4a", 0.0974, 0.3024, 0.0721], ["S", "4a", 0.1176, 0.3488, 0.4263], ["S", "4a", 0.1327, 0.0803, 0.3324], ["S", "4a", 0.2048, 0.2047, 0.0263], ["S", "4a", 0.3028, 0.4562, 0.0386], ["S", "4a", 0.3077, 0.4066, 0.2444], ["S", "4a", 0.3315, 0.2506, 0.4795], ["S", "4a", 0.3668, 0.1666, 0.3103], ["S", "4a", 0.4001, 0.3104, 0.844], ["S", "4a", 0.4066, 0.0993, 0.0324]], "relaxed_in": "r²SCAN", "starting_structure": "a measured one from the Crystallography Open Database"}, "values": {"band_gap_by_B3LYP_in_eV": 3.19}, "notes_on_the_results": {"notes": ["Band gap (B3LYP): 3.19 eV, indirect, from the zone-boundary point k = (1, 0, 0) to a point near k = (0.86, 0, −0.58). At their nearest, the two edges' k-points lie 0.28 Å⁻¹ apart. The least direct gap is 3.27 eV, at a point near k = (0.2, 0.8, −0.37). r²SCAN's own gap is 2.13 eV, and its least direct gap is 2.21 eV. Here k is in the reciprocal axes of the conventional cell."]}, "run_times": {"this_calculation": ["B3LYP single point with band energies (34 atoms, 12 k-points, bands at 6 k-points): 82 s on 32 vCPUs (AMD EPYC)."]}}